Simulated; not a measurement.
{"material": "amorphous Ge₂₃Sb₁₈Si₁₈Se₄₁", "nominal_atomic_percent": {"Ge": 23.0, "Sb": 18.0, "Se": 41.0, "Si": 18.0}, "how_its_cells_were_made": "A learned potential (a NEP) cooled 6 melts of about 100 atoms (starting temperature 1200 K) at 0.7 K/ps, under 0.3 GPa, and another, PET-MAD, annealed them. VASP, in r²SCAN+rVV10 without spin, then relaxed each glass's atoms and volume at 0 K. The melts were cooled under a load, which was chosen to bring six trial glasses near their measured densities. So fast a quench leaves more disorder than a real glass has, and the composition may really crystallise or unmix.", "cell": "Number 5 of 6. One cell's values scatter about the glass's.", "atoms_in_the_cell": {"Ge": 23, "Sb": 18, "Se": 41, "Si": 18}, "structure": {"method": "A learned potential's quench, last relaxed in r²SCAN+rVV10 by our DFT code.", "cubic_cell_side_angstrom": 14.133, "positions_angstrom": {"Ge": [[0.67, 13.69, 5.98], [1.94, 5.32, 0.75], [4.17, 13.21, 10.76], [10.01, 2.75, 9.92], [13.96, 3.66, 7.56], [9.0, 3.78, 11.98], [1.71, 5.17, 4.8], [6.56, 10.8, 4.99], [6.57, 5.27, 8.6], [13.16, 1.62, 8.55], [6.51, 3.51, 12.1], [4.2, 5.12, 7.52], [11.92, 5.98, 12.44], [1.42, 4.55, 12.45], [12.68, 12.53, 9.14], [10.46, 9.73, 7.31], [13.85, 6.31, 3.65], [2.79, 10.6, 8.51], [12.02, 4.45, 6.24], [2.67, 8.4, 3.12], [2.37, 2.3, 12.27], [0.62, 11.99, 2.48], [9.93, 3.51, 7.4]], "Sb": [[11.27, 0.91, 6.75], [13.41, 10.08, 3.64], [6.8, 9.05, 2.89], [0.58, 7.75, 1.6], [3.16, 2.33, 9.7], [12.38, 7.02, 5.79], [12.34, 2.09, 11.02], [5.84, 1.59, 10.38], [2.47, 12.31, 4.51], [12.51, 12.51, 5.27], [3.17, 5.15, 10.2], [9.4, 6.37, 11.5], [5.8, 5.9, 11.13], [1.66, 9.65, 5.29], [9.57, 7.03, 5.14], [4.11, 2.69, 6.6], [0.89, 13.87, 8.7], [13.02, 10.62, 7.36]], "Se": [[10.39, 3.11, 13.91], [9.81, 13.71, 12.99], [11.51, 3.44, 3.9], [5.64, 3.02, 0.16], [0.68, 1.64, 4.74], [2.92, 1.06, 1.54], [5.65, 9.72, 12.71], [3.5, 4.56, 3.26], [13.67, 14.04, 1.93], [9.67, 0.35, 2.55], [8.11, 4.69, 2.3], [5.19, 6.62, 0.91], [2.68, 6.66, 6.45], [5.02, 13.61, 13.06], [2.52, 8.24, 13.02], [1.69, 11.71, 0.38], [5.92, 0.21, 3.59], [6.89, 2.89, 8.46], [9.21, 11.57, 8.34], [6.17, 11.83, 10.23], [6.15, 9.71, 7.05], [5.97, 7.18, 4.52], [8.89, 5.81, 7.98], [11.53, 8.29, 9.21], [3.87, 8.49, 9.45], [9.56, 10.13, 11.75], [0.84, 0.44, 12.47], [4.18, 9.99, 1.99], [13.76, 5.49, 9.11], [8.24, 7.22, 13.7], [2.43, 11.27, 10.99], [11.29, 11.2, 0.81], [5.31, 13.47, 7.14], [12.84, 8.2, 12.68], [9.88, 8.1, 2.67], [7.6, 11.93, 1.33], [12.81, 11.43, 11.48], [9.09, 0.51, 9.93], [8.32, 3.12, 5.5], [0.28, 3.5, 1.28], [8.62, 12.08, 5.04]], "Si": [[13.42, 4.48, 11.17], [12.77, 4.69, 2.26], [4.4, 8.61, 0.11], [10.48, 13.43, 8.6], [9.39, 6.33, 1.27], [4.07, 1.44, 13.72], [4.32, 6.65, 3.05], [10.82, 11.7, 12.75], [5.09, 12.73, 5.01], [11.25, 5.15, 0.47], [1.67, 3.19, 6.1], [9.68, 12.84, 0.96], [3.72, 9.46, 11.46], [11.62, 9.34, 11.14], [1.31, 13.98, 0.46], [9.38, 4.58, 4.17], [5.11, 11.42, 8.26], [7.89, 13.21, 3.22]]}}, "density": {"method": "The volume that VASP's r²SCAN+rVV10 gave after the learned potential's quench.", "known_error": "It was about 4% under the measured density in 32 chalcogenide glasses and films.", "g_per_cm3": 4.47}, "thermal_conductivity": {"method": "Calculated by the harmonic theory of Allen and Feldman, in r²SCAN+rVV10 without spin, by our plane-wave PAW DFT code. That relaxed the cell's atoms again at its volume, to 0.003 eV/Å, and found its force constants by perturbation theory, at 300 eV and Γ. They were interpolated to 4×4×4 wavevectors. The long-ranged forces of the Born charges are left out in this cell, where the filled and empty levels at that k-point, which may be a defect's, lie within 0.5 eV, and the levels there are smeared by 0.05 eV. A mode's diffusivity sums its couplings to the others by the heat flux, and we gave that sum's delta function a Gaussian's standard deviation of 0.45 meV, which is four spacings of the lower half of the modes. The modes have Bose–Einstein statistics, and the structure is frozen at every temperature. Anharmonicity, the long free paths of sound waves, any electrons' heat and a film's interfaces are left out.", "known_error": "It usually reads low, and it failed its check on changes. For about 35 chalcogenide glasses and films at room temperature, it gave a median of about 0.75 of the measured value, and 0.6 to 1.15 for eight in ten. Most bulk selenides read about 0.7, as did Ge₂Sb₂Te₅, the best-measured film, while one laboratory's films and two Te-rich glasses mostly read high. It followed the changes among bulk Ge–Ga–Se glasses, but among like tellurides it did worse than assuming none. Other temperatures are unchecked, and many such glasses soften or crystallise below 600 K.", "at_300_k_w_per_m_k": 0.162, "along_x_y_and_z_at_300_k_w_per_m_k": [0.149, 0.131, 0.208], "by_temperature_w_per_m_k": {"100 K": 0.147, "150 K": 0.156, "200 K": 0.159, "250 K": 0.161, "300 K": 0.162, "400 K": 0.164, "500 K": 0.164, "600 K": 0.164}}, "run_times": ["r²SCAN+rVV10 relaxation, perturbation theory and Allen–Feldman sums in our DFT code (100 atoms): 900 s on 16 vCPUs (AMD EPYC)."]}